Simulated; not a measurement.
{"formula": "Y2NiPdO6", "space_group": "C2/m", "property": "refractive index and optical absorption", "method": {"name": "r²SCAN+U by independent particles, moved to HSE06's gap, without excitons, local fields, phonons or spin–orbit coupling", "program": "dft", "known_error": "We have no test on magnets, and in our tests on 54 other crystals with direct gaps over 1.2 eV, it missed the refractive index measured below the gap by 3% on average."}, "notes": ["In a magnet one shift for all transitions is crude, and those within an ion's own shell, which colour many such crystals, are missing.", "The onsets share the error of HSE06's gap. In our tests on 44 magnetic insulators of 3d metals, HSE06 missed the measured gap, mostly an edge of absorption, by 0.7 eV on average, and was usually too wide.", "The remaining notes are on the crystal's structure and ground state.", "In our tests on oxides of divalent Mn or Ni, the gap in r²SCAN with a U was mostly too narrow, by up to 1.8 eV.", "r²SCAN+U can choose the wrong magnetic order, or give one to a crystal that really has none."], "structure": {"cell": {"a": 9.554, "b": 5.359, "c": 5.436, "beta": 124.51}, "sites": [["Y", "4i", 0.2508, 0, 0.7756], ["Ni", "2a", 0, 0, 0], ["Pd", "2d", 0, 0.5, 0.5], ["O", "4i", 0.255, 0, 0.3714], ["O", "8j", 0.0709, 0.2503, 0.8202]], "relaxed_in": "r²SCAN+U (U = 2.4 eV on Ni)", "starting_structure": "a calculated one from the Alexandria database"}, "values": {"refractive_index_at_long_wavelengths": 2.45, "electronic_permittivity": 5.99, "refractive_index_at_589_nm": 2.63, "refractive_index_at_589_nm_by_polarisation": {"along b": 2.59, "at 4° from a": 2.61, "nearly perpendicular to the ab plane": 2.69}, "birefringence_at_long_wavelengths": 0.082, "birefringence_at_589_nm": 0.093, "abbe_number": 9.0, "onset_of_direct_absorption_at_1_per_μm_eV": 3.12, "onset_above_band_gap_eV": 0.19, "onset_of_direct_absorption_at_10_per_μm_eV": 3.26, "direct_absorption_at_589_nm_per_μm": 0, "efficiency_of_an_ideal_solar_cell_0.5_μm_thick_by_direct_absorption_percent": 3.2}, "ground_state": {"method": "r²SCAN+U", "program": "dft", "energy_above_hull_meV_per_atom": 74, "magnetic_order": "antiferromagnetic"}, "notes_on_the_results": {"notes": ["Every transition is moved up by 1.14 eV, which makes the least direct gap 2.93 eV, as in HSE06. That is also its band gap.", "The transition across r²SCAN+U's least direct gap is forbidden or nearly so: its Kane energy 2|p|²/m is under 0.01 eV. The first transition at that point whose mean Kane energy is 1 eV or more lies 2.31 eV higher.", "The polarisations' onsets lie close together: their spread, from where one reaches 1 per μm to where all do, is 0.08 eV.", "Up to 10 eV, the mean ε₂, smoothed by 0.1 eV, has a peak of 8.4 at 3.8 eV.", "Sunlight (AM1.5G) offers 2.2 mA/cm² above the band gap of 2.93 eV, of which a film 500 nm thick on a mirror, with no reflection at its front, absorbs 1.4. With only the radiative loss of a perfect absorber with that gap, a film's efficiency would be 3.2%.", "The remaining notes are on the crystal's structure and ground state.", "Another structure of this formula, one from Alexandria in space group P2_1/c, lies 70 meV per atom below the crystal."]}, "run_times": {"this_property": ["HSE06 single point with band energies (20 atoms, 32 k-points, bands at 2 k-points, spin-polarised): 70 s on 16 vCPUs (AMD EPYC).", "r²SCAN+U single point with independent-particle optics (20 atoms, 192 k-points, 188 bands, k·p interpolation between the k-points, spin-polarised): 92 s on 16 vCPUs (AMD EPYC).", "r²SCAN+U single point with independent-particle optics (20 atoms, 192 k-points, 1 k-point for the optics, 68 empty bands, spin-polarised): 29 s on 16 vCPUs (AMD EPYC).", "Together these used 51 vCPU-minutes."]}}